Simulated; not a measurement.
{"formula": "BaMnO3", "space_group": "P-6m2", "property": "magnetic ground state among collinear orders", "method": {"name": "r²SCAN+U (U = 1.7 eV on Mn)", "program": "dft", "known_error": "On oxides and halides with a U in our tests, it told rightly whether a magnet has a net moment or is an antiferromagnet in 158 of 184, missed measured ordered moments by 0.3 μB on average, and gave an order to 10 of 11 that really have none. Its competing phases and elements may have used any of our builds. Put on one zero, their energies agreed within 0.13 meV per atom in nine of ten, but about one magnetic run in fifty ended in another state."}, "notes": ["The moments are spins alone, and a site's is that within a sphere whose radius is about 0.4 of its atom's shortest bond.", "A label such as Mn1 counts that element's sites, in the structure's order.", "In our tests on oxides, the gap in r²SCAN with a U missed measured ones by 0.5 eV on average, and was about as often too wide as too narrow."], "caution": "Some of these results are doubtful; see the notes after them.", "structure": {"cell": {"a": 5.67, "c": 14.022}, "sites": [["Ba", "1a", 0, 0, 0], ["Ba", "1d", "1/3", "2/3", 0.5], ["Ba", "2g", 0, 0, 0.3341], ["Ba", "2i", "2/3", "1/3", 0.1648], ["Mn", "2h", "1/3", "2/3", 0.0873], ["Mn", "2h", "1/3", "2/3", 0.2642], ["Mn", "2i", "2/3", "1/3", 0.4095], ["O", "3j", 0.4823, 0.5177, 0], ["O", "3k", 0.8111, 0.1889, 0.5], ["O", "6n", 0.1862, 0.8138, 0.1738], ["O", "6n", 0.5004, 0.4996, 0.3355]], "relaxed_in": "r²SCAN+U (U = 1.7 eV on Mn)", "starting_structure": "a calculated one from the Materials Project"}, "values": {"magnetic_order": "antiferromagnetic", "kind_of_order_is_decided_in_this_method": true, "net_moment_μB_per_formula_unit": 0.0, "site_moments_μB": {"Mn1": [2.52, -2.52], "Mn2": [2.57, -2.57], "Mn3": [2.57, -2.57], "O3": [0.03, -0.03]}, "list_of_orders": [{"order": "the ground state's order (spins opposed in all of the Mn1–Mn1 pairs at 2.48 Å, all of the Mn1–Mn2 pairs at 2.49 Å, all of the Mn3–Mn3 pairs at 2.54 Å and all of the Mn2–Mn3 pairs at 3.86 Å)", "energy_meV_per_magnetic_atom": -63}, {"order": "spins opposed in all of the Mn1–Mn1 pairs at 2.48 Å, all of the Mn1–Mn2 pairs at 2.49 Å, none of the Mn3–Mn3 pairs at 2.54 Å and all of the Mn2–Mn3 pairs at 3.86 Å", "energy_meV_per_magnetic_atom": -61}, {"order": "spins opposed in all of the Mn1–Mn1 pairs at 2.48 Å, half of the Mn1–Mn2 pairs at 2.49 Å, none of the Mn3–Mn3 pairs at 2.54 Å and all of the Mn2–Mn3 pairs at 3.86 Å", "energy_meV_per_magnetic_atom": -55}, {"order": "parallel spins", "energy_meV_per_magnetic_atom": 0}]}, "ground_state": {"method": "r²SCAN+U", "program": "dft", "energy_above_hull_meV_per_atom": 0}, "notes_on_the_results": {"notes": ["By their coarse meshes of k-points, the list's energies can be several meV off.", "Spins are opposed in all of the Mn1–Mn1 pairs at 2.45 Å and in all of the Mn1–Mn2 pairs at 2.48 Å. The spins form alternating (001) layers, 2.0 to 2.5 Å apart. The pairs that O bridges at over 140° are Mn–O–Mn at 3.86 Å (179°), all opposed.", "This is the lowest state found from 45 collinear starts. The list's distances and energies, per Mn, are from rougher runs with fewer k-points, on the structure relaxed from parallel spins. With the two compared states relaxed and with the full k-points, this state lies 65 meV per Mn below parallel spins. The list leaves out further states, from −53 up."]}}